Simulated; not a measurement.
{"molecule": "Ru(CO)2(PMe3)", "what": "The cross section and rate for the ionisation of dicarbonyl(trimethylphosphine)ruthenium by electrons, with its polarisability, in the gas", "formula": "C5H9O2PRu", "ligands": {"CO": "carbonyl", "PMe3": "trimethylphosphine"}, "about": "Each species is calculated as one molecule in vacuum, in its lowest form found. Molecules are chosen to fill series, and some have never been made.", "series": ["The ions of M(CO)2(PMe3), in the gas", "The ions of Ru(CO)2L (L neutral), in the gas", "The ions of Ru(CO)ₙ(PMe3), in the gas"], "method": {"structure": "The lowest form found of the neutral, a singlet, from starts that the learned potential OrbMol-v2 proposed. It was relaxed in ωB97X-D3(BJ), in PySCF.", "cross_section": "The binary-encounter-Bethe (BEB) model of Kim and Rudd (Phys. Rev. A 50, 3954), a formula with no fitted constant, on the binding and kinetic energies of Hartree–Fock orbitals from PySCF 2.15.1. Those are in def2-TZVP. The level with the largest share (98%) of the orbital that ωB97X-D3(BJ)'s ion lacks is moved to ωB97M-V's vertical ionisation energy, as is any that lies above that, and the others keep Hartree–Fock's energies, which are often too deep. The rates depend strongly on those levels, so they're rougher than the peak. It's the total over all the ions that a collision gives, but leaves out excitation followed by autoionisation. Orbitals of like energies are listed together. Atoms beyond Ne have that basis uncontracted, and SBKJC core potentials, after Huo and Kim (Chem. Phys. Lett. 319, 576). Ionisation from those cores is left out.", "on_G₀W₀'s_levels": "The same sum, on ωB97X-D3(BJ)'s orbitals in that basis, with their binding energies from PySCF's G₀W₀ (density-fitted, by analytic continuation), and with no level moved. Each estimates a band of the photoelectron spectrum, without spin–orbit coupling, though beyond about 20 eV a real band often breaks up into satellites. Levels that DFT puts deeper than 40 eV only keep DFT's energies, and are marked so. A level's make-up is Löwdin's, in the free atoms' orbitals.", "dipole_and_polarisability": "ωB97M-V without its VV10 term, in PySCF, with all electrons in x2c-TZVPPall and diffuse functions. The polarisability is the electronic part alone, from the dipole in small static fields."}, "checks_against_measurements": ["On 1 measured peak cross section of a transition metal's compound, BEB on Hartree–Fock's levels is off by 0.30 Å² (2.0%), but that is too few to judge. BEB on G₀W₀'s levels is off by 9.7%.", "The rates, and the cross sections away from the peak, aren't checked.", "On 23 measured first photoelectron bands of transition metals' compounds (mostly closed shells), G₀W₀ is off by a mean of 0.25 eV (2.6%) and at most 0.7 eV, which passes the limit of 5% that was set beforehand. Their deeper levels aren't checked.", "On 16 measured polarisabilities (of hydrides, halides, three metallocenes and OsO4), ωB97M-V is off by a mean of 0.31 Å³ (3.6%), which passes the limit of 6% that was set beforehand, as do its trends. It had no case like this one, so this counts as unchecked."], "vertical_ionisation_energy_eV": {"ωB97M-V": 6.33, "PBE0-D3(BJ)": 6.39, "r²SCAN-D4": 6.47, "B2GP-PLYP-D3(BJ)": 6.79}, "Hartree–Fock_orbitals_[binding_eV,kinetic_eV,electrons]": [[7.5, 54.3, 2, "moved to the ionisation energy"], [8.7, 59.3, 4], [9.9, 58.2, 2], [10.8, 29.3, 2], [13.3, 29.2, 4], [15.1, 28.1, 2], [15.5, 30.7, 2], [15.6, 39.3, 4], [16.1, 42.7, 2], [16.1, 48.4, 2], [16.5, 30.2, 2], [16.6, 43.3, 6], [16.9, 43.5, 2], [17.2, 32.2, 2], [20.2, 32.0, 2], [20.6, 61.4, 2], [21.2, 64.6, 2], [26.1, 33.6, 4], [28.6, 24.8, 2], [39.1, 76.3, 2], [40.0, 77.2, 2], [58.2, 59.2, 6], [85.5, 37.0, 2], [307.0, 436.0, 10], [560.7, 794.4, 4]], "BEB_cross_section_Å²": {"8 eV": 0.446, "10 eV": 1.27, "12 eV": 2.49, "15 eV": 4.45, "20 eV": 8.94, "30 eV": 16.1, "50 eV": 22.2, "70 eV": 23.7, "100 eV": 23.3, "200 eV": 18.9, "500 eV": 11.3, "1000 eV": 6.88}, "its_peak": {"eV": 78, "Å²": 23.8}, "BEB_rate_coefficient_for_Maxwellian_electrons_m³_per_s": {"kT = 2 eV": {"value": 1.6e-15, "with_the_methods'_highest_and_lowest_ionisation_energies": [1.3e-15, 1.6e-15]}, "kT = 3 eV": {"value": 8e-15, "with_the_methods'_highest_and_lowest_ionisation_energies": [7.1e-15, 8e-15]}, "kT = 5 eV": {"value": 3.8e-14, "with_the_methods'_highest_and_lowest_ionisation_energies": [3.6e-14, 3.8e-14]}, "kT = 10 eV": {"value": 1.7e-13, "with_the_methods'_highest_and_lowest_ionisation_energies": [1.7e-13, 1.7e-13]}}, "on_G₀W₀'s_levels": {"G₀W₀_levels_[binding_eV,kinetic_eV,electrons,make-up]": [[6.2, 53.7, 2, "77% Ru 4d"], [7.4, 59.1, 2, "81% Ru 4d"], [7.7, 61.2, 2, "78% Ru 4d"], [8.7, 59.2, 2, "71% Ru 4d"], [10.1, 30.9, 2, "48% P 3p"], [12.5, 29.9, 4, "59% C 2p"], [14.0, 49.9, 2, "52% O 2p, 32% C 2p"], [14.2, 29.8, 2, "57% C 2p, 37% H 1s"], [14.2, 50.9, 2, "29% C 2p, 27% O 2p"], [14.4, 38.6, 4, "46% C 2p, 30% O 2p"], [14.6, 50.4, 2, "29% C 2p, 26% O 2p"], [14.7, 33.7, 2, "52% C 2p, 27% H 1s"], [14.8, 52.7, 2, "65% O 2p, 30% C 2p"], [15.0, 46.6, 2, "46% O 2p, 37% C 2p"], [15.4, 32.8, 2, "48% C 2p"], [15.5, 24.6, 2, "58% C 2p, 30% H 1s"], [15.8, 25.3, 2, "53% C 2p, 26% H 1s"], [17.5, 66.7, 2, "42% O 2p, 24% C 2s"], [18.0, 62.2, 2, "43% O 2p, 21% C 2s"], [18.4, 28.2, 2, "32% C 2p, 23% P 3s"], [23.0, 34.4, 4, "52% C 2s, 36% H 1s"], [24.8, 24.3, 2, "41% C 2s, 24% P 3s"], [32.9, 77.4, 2, "58% O 2s"], [33.6, 78.4, 2, "58% O 2s"], [50.7, 60.2, 2, "99% Ru 4p", "DFT's"], [52.0, 59.5, 4, "97% Ru 4p", "DFT's"], [75.0, 37.3, 2, "95% Ru 4s", "DFT's"], [280.8, 435.4, 10, "99% C 1s", "DFT's"], [524.0, 793.7, 4, "100% O 1s", "DFT's"]], "BEB_cross_section_Å²": {"8 eV": 0.634, "10 eV": 1.99, "12 eV": 3.53, "15 eV": 6.09, "20 eV": 11.9, "30 eV": 20.1, "50 eV": 26.5, "70 eV": 27.8, "100 eV": 27.0, "200 eV": 21.6, "500 eV": 12.7, "1000 eV": 7.75}, "its_peak": {"eV": 73, "Å²": 27.8}, "BEB_rate_coefficient_for_Maxwellian_electrons_m³_per_s": {"kT = 2 eV": 2.3e-15, "kT = 3 eV": 1.1e-14, "kT = 5 eV": 5.1e-14, "kT = 10 eV": 2.2e-13}, "agreement": "Its first level, at 6.24 eV, is 2% below ωB97M-V's vertical ionisation energy without its spin–orbit shift. Its peak is 17% above that on Hartree–Fock's levels, and its rate at kT = 3 eV is 40% above theirs."}, "in_ωB97M-V": {"dipole_moment_D": 6.29, "mean_polarisability_Å³": 21.1}, "atoms_in_ωB97X-D3(BJ)_Å": "Ru 0.000 0.000 0.000; C 1.238 -0.603 -1.131; O 2.028 -1.051 -1.855; C 0.544 1.776 -0.394; O 0.904 2.829 -0.677; C -1.974 -2.617 1.468; P -0.588 -2.256 0.337; C -1.069 -3.133 -1.182; C 0.752 -3.296 0.995; H -1.743 -2.225 2.470; H -2.160 -3.700 1.542; H -2.885 -2.121 1.104; H -1.946 -2.640 -1.625; H -1.300 -4.191 -0.982; H -0.243 -3.069 -1.905; H 0.437 -4.347 1.092; H 1.615 -3.233 0.317; H 1.063 -2.913 1.977", "run_times": ["ωB97X-D3(BJ) relaxations of a neutral species, with its vibrations, and its single points in four functionals and with spin–orbit coupling, and its ions at that structure, its Hartree–Fock orbitals and its dipole in small fields, in PySCF (18 atoms): 3,779 s on 8 vCPUs (AMD EPYC).", "ωB97X-D3(BJ) single points of a neutral and its cation, with the neutral's Hartree–Fock orbitals and G0W0 levels, in PySCF (18 atoms): 309 s on 8 vCPUs (AMD EPYC)."]}